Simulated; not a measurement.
{"material": "amorphous SiO₂/largely crystalline HfO₂ with an oxide layer of 75% Y and 25% Sc", "family": "dipole layers between amorphous silica and largely crystalline hafnia", "design": {"dopant": "Y", "codopant": "Sc", "share": 25}, "added_cations_1e14_per_cm2": {"Sc": 1.81, "Y": 5.44}, "method": "Learned potentials made this structure. NEP89 quenched the two films, and PET-MAD relaxed them, and then, with every mass set to 25 u, melted the middle of the stack at 5000 K, held it at 3200 K for 4.5 ps, cooled it to 1400 K in 9 ps and then to 100 K, and relaxed it. r²SCAN at 500 eV (PAW, Γ point, dipole correction) then relaxed it for up to 12 steps, towards 0.12 eV/Å. Atoms tagged 0 stayed where the potentials put them, and those tagged 2 moved as one body. The undoped stacks' and crystalline oxides' values were calculated beforehand in the DFT code, with the same PAW files. A threshold shift is the vacuum step of a blank, which is the same stack with a layer of HfO₂, less this stack's.", "check_against_measurements": "This method missed its check: for six elements, differences between mean shifts were 0.32 V off, where 0.25 was allowed and predicting no change gives 0.44. That supports a large change's direction, and not its size. The other quantities are unchecked. Measured with Sc alone, in other stacks: −0.05 V for a whole film of its oxide, with fixed charge taken out (Adachi et al., ECS Transactions 11(4), 157, 2007). Measured with Y alone, in other stacks: −0.14 V for 0.1 nm of its oxide, and −0.22 V for 0.7 nm (Zheng et al., IEEE Transactions on Electron Devices, 2022).", "limits": "There is no silicon channel, gate metal or fixed charge, and the layer was put at the interface by hand. The potentials have no explicit long-range electrostatics. PET-MAD's energies favour large dipoles more than r²SCAN's do, so it probably exaggerates differences between layers. The slab's free faces can set its gap. The melt's height is fixed by an assumed volume for each oxide, which the added thickness mostly repeats.", "note": "This is one small glass. Its step scatters from glass to glass by 0.6 to 1.2 V, depending on the layer, so only the mean of many is a prediction. A state's shares are as the DFT code divides it among the atoms, and another division would give other shares.", "zero_of_the_shifts": "The blank only adds HfO₂ to HfO₂, which should shift nothing, yet its vacuum step lies 0.26 ± 0.05 V from that of the stack with no layer, for an unknown cause. So the zero of these shifts is unsure by about that much, and those from the blank were mostly more negative than the measured ones.", "threshold_shift_of_all_cells_V": {"mean": -0.371, "standard_error": 0.071, "cells": 128, "mean_from_the_stack_with_no_layer": -0.106}, "r2SCAN": {"vacuum_step_hafnia_less_silica_eV": -3.047, "slab_gap_eV": 2.802, "highest_filled_state_shares": {"O": 0.95, "Si": 0.03, "Hf": 0.0, "Y": 0.01, "Sc": 0.0}, "lowest_empty_state_shares": {"O": 0.4, "Si": 0.0, "Hf": 0.6, "Y": 0.0, "Sc": 0.0}, "threshold_shift_V": 1.527, "largest_force_left_eV_per_angstrom": 0.079, "dopants": {"Sc": {"effective_coordination_number": 4.55, "oxygen_bond_angstrom": 2.085, "share_of_its_oxygens_on_Si": 0.38, "share_of_its_oxygens_on_Hf": 0.5}, "Y": {"effective_coordination_number": 5.47, "oxygen_bond_angstrom": 2.267, "share_of_its_oxygens_on_Si": 0.52, "share_of_its_oxygens_on_Hf": 0.52}}, "Si_O_Si_bridges": 39, "oxygens_on_one_Si": 18, "O_O_bonds": 0}, "structure_from_the_learned_potentials": {"cell_angstrom": [10.5, 10.5, 29.0], "elements": "O Si O Si O O O Si O O Si Si O O Si Si O Si O Si O O O O O O Si O O Si Si O Si O O O O O O O O O Si O Si Si Si Si O O O O O O O O Si Si O O O O Si Si O O Si O O O O Si O O Hf O Hf O O O O O O O Hf Hf O Hf O O O O O O O O O O O Hf O Hf O O O Hf Hf O Hf O Hf O O O O Hf O O O O O Hf Hf Hf O Hf O Hf O O O O O Hf Hf O Hf Hf Hf O Hf O Hf O O O O O Y O O O Y Y Y O Sc Y O Y O Sc O O", "tags": "10011010111001110001011000111001110010000001100101111000100010110011111012112111111111122212211122222221211122212221212122211111222121122221112211111111111111111111", "positions_angstrom": [[6.771, 8.903, 11.1], [8.084, 5.656, 6.535], [2.458, 1.23, 7.731], [3.002, 2.693, 11.155], [4.177, 6.391, 9.921], [4.621, 7.228, 5.44], [2.364, 3.216, 9.766], [8.967, 0.831, 7.119], [7.081, 7.974, 13.605], [8.228, 6.874, 10.334], [0.441, 3.657, 16.346], [7.81, 8.662, 6.736], [7.625, 8.585, 8.37], [2.221, 10.334, 13.488], [8.629, 3.791, 11.496], [7.867, 8.412, 9.961], [8.011, 5.58, 8.163], [2.859, 3.557, 5.702], [8.404, 7.239, 6.208], [0.738, 10.101, 12.806], [5.014, 1.647, 7.178], [10.363, 0.848, 13.504], [4.42, 6.544, 14.918], [6.356, 9.006, 6.104], [0.539, 3.223, 7.9], [4.599, 8.04, 7.903], [5.903, 2.711, 11.014], [5.302, 9.73, 13.085], [0.104, 8.787, 13.566], [5.016, 5.669, 5.854], [3.93, 6.607, 8.33], [9.138, 9.313, 10.308], [1.233, 7.363, 9.157], [4.477, 3.462, 11.541], [9.648, 1.973, 6.17], [4.716, 5.544, 7.432], [0.641, 10.371, 11.173], [10.43, 6.488, 8.887], [6.643, 5.344, 5.77], [5.637, 10.237, 8.693], [2.336, 6.854, 8.087], [2.965, 3.714, 7.313], [6.07, 1.26, 8.325], [6.06, 1.29, 11.669], [6.825, 9.31, 12.752], [10.417, 3.417, 6.381], [4.815, 8.59, 6.374], [1.749, 3.589, 19.159], [9.85, 0.458, 8.414], [2.039, 3.05, 12.388], [1.775, 5.064, 19.863], [9.24, 4.629, 12.689], [1.726, 6.949, 10.65], [3.967, 4.629, 5.107], [7.546, 1.38, 7.677], [0.984, 8.976, 8.979], [8.791, 1.317, 13.079], [3.644, 0.997, 6.589], [3.87, 9.921, 6.159], [9.304, 4.615, 6.15], [6.973, 3.867, 11.49], [1.226, 3.705, 5.398], [9.025, 5.814, 9.388], [3.272, 6.963, 11.16], [8.76, 9.914, 6.331], [3.258, 1.998, 5.342], [10.431, 10.014, 9.677], [3.077, 2.756, 18.655], [5.913, 2.495, 9.403], [9.222, 4.383, 10.112], [0.968, 4.836, 15.424], [2.073, 2.758, 8.266], [10.247, 9.481, 19.112], [3.24, 9.033, 22.071], [8.531, 3.474, 18.423], [8.721, 9.329, 16.378], [1.487, 7.918, 22.357], [9.484, 4.753, 19.541], [8.493, 2.32, 20.239], [1.655, 0.108, 19.786], [10.334, 7.35, 17.901], [6.795, 2.333, 18.14], [7.049, 4.971, 18.427], [5.21, 10.402, 19.379], [4.823, 8.921, 17.912], [3.325, 6.438, 19.649], [8.059, 10.269, 19.396], [10.238, 0.005, 23.46], [8.486, 4.103, 23.886], [4.985, 4.102, 23.893], [1.586, 7.653, 20.159], [8.489, 1.297, 23.834], [1.49, 9.357, 23.883], [3.55, 5.319, 17.691], [3.261, 10.341, 17.883], [0.922, 3.905, 17.845], [10.237, 9.033, 22.07], [8.486, 9.355, 23.885], [4.987, 6.546, 23.836], [3.239, 5.253, 23.462], [10.234, 1.256, 21.875], [3.24, 0.002, 23.462], [1.484, 6.547, 23.828], [6.519, 5.226, 14.547], [1.483, 1.298, 23.832], [10.14, 0.848, 19.798], [2.866, 5.662, 15.825], [1.118, 2.536, 20.206], [6.738, 0.003, 23.462], [3.24, 3.783, 22.071], [8.486, 2.667, 22.36], [5.025, 2.362, 20.237], [6.734, 3.784, 22.072], [3.239, 1.256, 21.88], [4.988, 9.354, 23.889], [10.398, 6.425, 19.736], [6.732, 6.507, 21.88], [3.162, 7.795, 18.098], [6.735, 9.034, 22.07], [1.835, 7.357, 15.353], [10.237, 6.505, 21.875], [8.486, 7.918, 22.359], [6.736, 5.252, 23.464], [1.56, 9.142, 18.245], [8.529, 7.386, 20.093], [8.611, 8.665, 18.24], [8.82, 6.737, 15.423], [10.41, 8.008, 15.413], [1.49, 4.105, 23.885], [3.239, 6.506, 21.878], [4.991, 1.297, 23.838], [9.729, 1.678, 18.044], [8.489, 6.544, 23.829], [3.447, 0.981, 19.634], [6.603, 6.466, 19.738], [10.238, 3.781, 22.07], [4.987, 7.916, 22.361], [1.489, 2.667, 22.358], [10.238, 5.253, 23.459], [9.302, 3.726, 16.518], [6.731, 1.171, 19.789], [4.954, 7.738, 20.12], [4.986, 2.666, 22.362], [6.736, 1.258, 21.878], [3.586, 6.199, 12.542], [8.918, 2.179, 11.714], [0.907, 2.229, 15.754], [3.294, 1.148, 11.0], [3.674, 8.474, 13.858], [6.692, 7.824, 18.162], [8.434, 2.121, 14.44], [0.76, 9.659, 16.475], [2.368, 2.064, 14.12], [9.662, 0.828, 15.973], [5.091, 3.819, 18.39], [8.017, 10.393, 12.998], [6.64, 7.208, 15.274], [4.779, 10.191, 10.745], [3.592, 3.947, 14.816], [8.553, 4.664, 14.614], [3.563, 8.497, 11.565], [4.803, 4.931, 13.525], [5.237, 8.764, 16.032], [4.95, 5.228, 19.975]]}, "structure_after_r2SCAN": {"cell_angstrom": [10.5, 10.5, 29.0], "elements": "O Si O Si O O O Si O O Si Si O O Si Si O Si O Si O O O O O O Si O O Si Si O Si O O O O O O O O O Si O Si Si Si Si O O O O O O O O Si Si O O O O Si Si O O Si O O O O Si O O Hf O Hf O O O O O O O Hf Hf O Hf O O O O O O O O O O O Hf O Hf O O O Hf Hf O Hf O Hf O O O O Hf O O O O O Hf Hf Hf O Hf O Hf O O O O O Hf Hf O Hf Hf Hf O Hf O Hf O O O O O Y O O O Y Y Y O Sc Y O Y O Sc O O", "tags": "10011010111001110001011000111001110010000001100101111000100010110011111012112111111111122212211122222221211122212221212122211111222121122221112211111111111111111111", "positions_angstrom": [[6.743, 8.896, 11.004], [8.084, 5.656, 6.535], [2.458, 1.23, 7.731], [3.087, 2.899, 11.207], [4.184, 6.351, 9.908], [4.621, 7.228, 5.44], [2.434, 3.13, 9.768], [8.967, 0.831, 7.119], [7.077, 7.83, 13.419], [8.254, 6.85, 10.342], [0.664, 3.47, 15.951], [7.81, 8.662, 6.736], [7.625, 8.585, 8.37], [2.247, 10.192, 13.386], [8.779, 3.677, 11.341], [7.894, 8.386, 9.94], [8.011, 5.58, 8.163], [2.859, 3.557, 5.702], [8.404, 7.239, 6.208], [0.811, 10.002, 12.628], [5.014, 1.647, 7.178], [10.37, 0.714, 13.276], [4.621, 6.457, 14.808], [6.356, 9.006, 6.104], [0.539, 3.223, 7.9], [4.599, 8.04, 7.903], [6.0, 2.778, 10.991], [5.363, 9.737, 13.009], [0.163, 8.642, 13.271], [5.016, 5.669, 5.854], [3.93, 6.607, 8.33], [9.165, 9.292, 10.312], [1.232, 7.368, 9.149], [4.607, 3.63, 11.448], [9.648, 1.973, 6.17], [4.716, 5.544, 7.432], [0.743, 10.408, 11.033], [10.43, 6.488, 8.887], [6.643, 5.344, 5.77], [5.637, 10.237, 8.693], [2.336, 6.854, 8.087], [2.965, 3.714, 7.313], [6.07, 1.26, 8.325], [6.132, 1.39, 11.718], [6.844, 9.214, 12.659], [10.417, 3.417, 6.381], [4.815, 8.59, 6.374], [1.989, 3.33, 18.735], [9.85, 0.458, 8.414], [2.164, 3.374, 12.416], [1.985, 4.771, 19.503], [9.51, 4.424, 12.522], [1.741, 6.975, 10.647], [3.967, 4.629, 5.107], [7.546, 1.38, 7.677], [0.984, 8.976, 8.979], [8.802, 1.201, 12.847], [3.644, 0.997, 6.589], [3.87, 9.921, 6.159], [9.304, 4.615, 6.15], [7.128, 3.88, 11.435], [1.226, 3.705, 5.398], [9.039, 5.805, 9.366], [3.3, 7.003, 11.112], [8.76, 9.914, 6.331], [3.258, 1.998, 5.342], [10.429, 10.012, 9.634], [3.293, 2.495, 18.183], [5.897, 2.482, 9.406], [9.291, 4.329, 9.967], [1.139, 4.741, 15.136], [2.073, 2.758, 8.266], [10.423, 9.178, 18.746], [3.475, 8.733, 21.626], [8.753, 3.194, 18.017], [8.934, 9.137, 15.993], [1.723, 7.619, 21.911], [9.627, 4.504, 19.17], [8.71, 2.023, 19.815], [1.852, -0.202, 19.394], [10.581, 7.093, 17.488], [7.024, 2.057, 17.706], [7.264, 4.682, 17.955], [5.373, 10.15, 19.053], [5.016, 8.679, 17.611], [3.547, 6.138, 19.224], [8.196, 9.976, 18.896], [10.474, -0.294, 23.014], [8.722, 3.804, 23.44], [5.221, 3.803, 23.447], [1.805, 7.362, 19.739], [8.725, 0.998, 23.389], [1.726, 9.058, 23.438], [3.675, 5.037, 17.4], [3.452, 10.076, 17.51], [1.086, 3.668, 17.486], [10.473, 8.734, 21.624], [8.722, 9.056, 23.44], [5.223, 6.246, 23.39], [3.475, 4.953, 23.016], [10.47, 0.956, 21.429], [3.475, -0.297, 23.016], [1.72, 6.248, 23.383], [6.655, 5.096, 14.389], [1.719, 0.999, 23.386], [10.368, 0.556, 19.369], [3.028, 5.528, 15.553], [1.413, 2.228, 19.777], [6.974, -0.296, 23.016], [3.476, 3.484, 21.625], [8.722, 2.368, 21.914], [5.24, 2.116, 19.793], [6.969, 3.485, 21.626], [3.475, 0.957, 21.434], [5.224, 9.054, 23.443], [10.617, 6.14, 19.3], [6.968, 6.207, 21.434], [3.371, 7.516, 17.678], [6.971, 8.735, 21.624], [2.022, 7.253, 15.063], [10.473, 6.206, 21.43], [8.722, 7.619, 21.914], [6.972, 4.953, 23.018], [1.746, 8.854, 17.849], [8.743, 7.116, 19.662], [8.812, 8.39, 17.8], [8.945, 6.577, 15.201], [10.564, 7.808, 15.082], [1.726, 3.806, 23.44], [3.474, 6.207, 21.432], [5.227, 0.997, 23.392], [9.978, 1.428, 17.658], [8.725, 6.245, 23.384], [3.612, 0.741, 19.21], [6.847, 6.157, 19.272], [10.474, 3.482, 21.625], [5.223, 7.617, 21.915], [1.725, 2.368, 21.912], [10.474, 4.954, 23.013], [9.529, 3.487, 16.15], [6.928, 0.904, 19.343], [5.201, 7.453, 19.666], [5.222, 2.366, 21.916], [6.972, 0.959, 21.432], [3.65, 6.284, 12.515], [8.957, 2.038, 11.462], [1.155, 2.059, 15.361], [3.384, 1.346, 11.501], [3.785, 8.382, 13.77], [6.902, 7.478, 17.656], [8.48, 2.034, 14.19], [0.924, 9.464, 16.151], [2.717, 1.91, 13.767], [9.86, 0.65, 15.58], [5.307, 3.547, 17.898], [8.057, 10.265, 12.871], [6.771, 7.056, 15.133], [4.803, 10.297, 10.773], [3.852, 3.855, 14.63], [8.67, 4.512, 14.375], [3.624, 8.546, 11.441], [4.984, 4.928, 13.332], [5.427, 8.694, 15.751], [5.198, 4.944, 19.525]]}, "run_times": ["melt and quench of 2 cells with the learned potential PET-MAD, 64 runs (164 atoms): 2,374 to 6,176 s each on 4 vCPUs (AMD EPYC, Intel Xeon).", "r²SCAN relaxation, 128 runs (164 atoms): 116 to 1,543 s each on 16 vCPUs (AMD EPYC, Intel Xeon).", "HSE06 single point, 4 runs (164 atoms): 417 to 856 s each on 16 vCPUs (AMD EPYC, Intel Xeon)."]}